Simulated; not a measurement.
{"formula": "CsMnBr2Cl", "space_group": "P4/mmm", "property": "band gap", "method": {"name": "HSE06, without phonons or spin–orbit coupling", "program": "dft"}, "notes": ["Whether the gap is direct is judged in the zone of the magnetic cell, which is twice as large as the crystal's primitive cell and folds its bands.", "Excitations within a partly filled d shell can absorb light far below this gap.", "The remaining notes are on the crystal's structure and ground state.", "r²SCAN+U+rVV10 can choose the wrong magnetic order, or give one to a crystal that really has none."], "values": {"band_gap_eV": 4.42, "gap_type": "indirect", "least_direct_gap_eV": 4.5, "sizes_of_the_largest_moments_within_atomic_spheres_μB": {"Mn": 4.47}}, "structure": {"cell": {"a": 5.397, "c": 5.072}, "sites": [["Cs", "1a", 0, 0, 0], ["Mn", "1d", 0.5, 0.5, 0.5], ["Br", "2e", 0, 0.5, 0.5], ["Cl", "1c", 0.5, 0.5, 0]], "relaxed_in": "r²SCAN+U+rVV10 (U = 1.7 eV on Mn)", "starting_structure": "a calculated one from the Alexandria database"}, "ground_state": {"method": "r²SCAN+U+rVV10", "program": "dft", "energy_above_hull_meV_per_atom": 23, "band_gap_eV": 3.83, "magnetic_order": "antiferromagnetic"}, "notes_on_the_results": {"on_the_method": {"known_error": "We have no test on such salts of divalent manganese, and in our tests on ten ionic halides without moments, to which it gave 4 to 6 eV, HSE06 was 1.1 to 2.6 eV narrower than the measured band gap."}}, "run_times": {"this_property": ["HSE06 single point with band energies (10 atoms, 16 k-points, bands at 2 k-points, spin-polarised): 17 s on 16 vCPUs (Intel Xeon)."]}}